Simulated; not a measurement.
{"formula": "KNa2RhBr6", "space_group": "R3", "property": "electric field gradients and quadrupole couplings", "method": {"name": "r²SCAN+rVV10", "program": "dft", "known_error": "In our tests on 74 crystals, 83 quadrupole couplings of various elements lay typically 10% from the measured ones, and within 25% four times in five, though small ones can be far off."}, "notes": ["The gradients are for atoms at rest. Vzz is the tensor's principal value of largest size. A coupling is the size of eQVzz/h, for the isotope's tabulated quadrupole moment Q (Stone, IAEA, INDC(NDS)-0833, 2021). A site's number counts its element's sites in the structure's order.", "The remaining notes are on the crystal's structure and ground state.", "In our tests on compounds of Rh, Ir, Pd, Pt or Au with oxygen or a halogen, the gap in r²SCAN+rVV10 was typically 30 to 50% narrower than HSE06's, which may itself be too wide."], "structure": {"cell": {"a": 7.201, "c": 19.445}, "sites": [["K", "3a", 0, 0, 0], ["Na", "3a", 0, 0, 0.1881], ["Na", "3a", 0, 0, 0.7067], ["Rh", "3a", 0, 0, 0.5137], ["Br", "9b", 0.0477, 0.3758, 0.1068], ["Br", "9b", 0.0674, 0.6876, 0.257]], "relaxed_in": "r²SCAN+rVV10", "starting_structure": "a calculated one from the Alexandria database"}, "values": {"sites": {"K": {"Vzz_1e21_V_per_m2": 0.23, "asymmetry": 0.0, "isotope": "39K", "quadrupole_coupling_size_MHz": 0.339, "highest_NQR_line_MHz": 0.17}, "Na1": {"Vzz_1e21_V_per_m2": 0.54, "asymmetry": 0.0, "isotope": "23Na", "quadrupole_coupling_size_MHz": 1.36, "highest_NQR_line_MHz": 0.679}, "Na2": {"Vzz_1e21_V_per_m2": -0.11, "asymmetry": 0.0, "isotope": "23Na", "quadrupole_coupling_size_MHz": 0.278, "highest_NQR_line_MHz": 0.139}, "Rh": {"Vzz_1e21_V_per_m2": 0.37, "asymmetry": 0.0}, "Br1": {"Vzz_1e21_V_per_m2": 38.1, "asymmetry": 0.22, "Vzz_axis": "towards a neighbouring Rh", "isotope": "79Br", "quadrupole_coupling_size_MHz": 284, "highest_NQR_line_MHz": 143}, "Br2": {"Vzz_1e21_V_per_m2": 39.6, "asymmetry": 0.19, "Vzz_axis": "towards a neighbouring Rh", "isotope": "79Br", "quadrupole_coupling_size_MHz": 296, "highest_NQR_line_MHz": 149}}}, "ground_state": {"method": "r²SCAN+rVV10", "program": "dft", "energy_above_hull_meV_per_atom": 73, "magnetic_order": "none"}, "notes_on_the_results": {"notes": ["By Löwdin's projections, Br1's p orbital along the axis of Vzz holds 1.62 electrons, and the two across it 1.95 each on average; Br2's p orbital along the axis of Vzz holds 1.59 electrons, and the two across it 1.95 each on average. These counts move charge from anions to cations, so they compare only between sites with like neighbours, and to about 0.03 electron. In our tests such counts followed large changes of a gradient, but not always those of about 10%."]}, "run_times": {"this_property": ["r²SCAN+rVV10 single point with electric field gradients (10 atoms, 5×5×5 k-mesh): 19 s on 4 vCPUs (AMD EPYC).", "r²SCAN+rVV10 single point (10 atoms, 5×5×5 k-mesh): 25 s on 4 vCPUs (AMD EPYC).", "Together these used 2.9 vCPU-minutes."]}}